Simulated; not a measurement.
{"formula": "Ti4MnRu3", "space_group": "P4/mmm", "property": "plasma frequency and Fermi velocity", "method": {"name": "r²SCAN", "program": "The DFT code and BoltzTraP2 26.3.1", "known_error": "In our tests on 28 metals, its plasma frequencies missed the measured ones by 13% in the median and were mostly too high, most of all in the magnets Fe and FeSn, at 1.7 and 2.6 times the measured."}, "notes": ["BoltzTraP2 interpolated the bands from 1088 irreducible k-points. The sums over the Fermi surface are at 300 K, without spin–orbit coupling. The plasma frequency is Drude's, unscreened. All electrons are taken to have one mean free path λ, which isn't calculated. Correlations that make electrons heavier are left out.", "These are the figures of the magnetic order that is given, and can change much with that order.", "The remaining notes are on the crystal's structure and ground state.", "r²SCAN can give a metal moments that are too large, or that the real one lacks, and can choose the wrong order."], "caution": "The crystal's structure or ground state is in some doubt; see the notes after the results.", "values": {"plasma_frequency_eV": 3.66, "rms_fermi_velocity_1e5_m_per_s": 4.87, "resistivity_times_mean_free_path_1e-16_ohm_m2": 19.0, "lowest_plasma_frequency_eV": 2.47, "highest_plasma_frequency_eV": 4.12, "resistivity_times_mean_free_path_along_best_axis_1e-16_ohm_m2": 15.0, "resistivity_times_mean_free_path_along_worst_axis_1e-16_ohm_m2": 40.9, "spin_polarisation_of_current_percent": -22}, "structure": {"cell": {"a": 3.058, "c": 12.287}, "sites": [["Ti", "2g", 0, 0, 0.1259], ["Ti", "2g", 0, 0, 0.3748], ["Mn", "1c", 0.5, 0.5, 0], ["Ru", "1d", 0.5, 0.5, 0.5], ["Ru", "2h", 0.5, 0.5, 0.2503]], "relaxed_in": "r²SCAN", "starting_structure": "a calculated one from the Alexandria database"}, "ground_state": {"method": "r²SCAN", "program": "dft", "energy_above_hull_meV_per_atom": 5, "magnetic_order": "ferrimagnetic", "kind_of_order_is_decided_in_this_method": false}, "notes_on_the_results": {"notes": ["The plasma frequency is 4.12 eV in the ab plane and 2.47 along c, with a root mean square of 3.66.", "The resistivity times λ is 15.0 × 10⁻¹⁶ Ω m² in the ab plane and 40.9 along c, with a harmonic mean of 19.0.", "The mean plasma frequency is 2.28 eV for the majority spin and 2.86 eV for the minority spin, which add in squares. In these sums the two spins have 0.12 and 0.19 states per eV and atom, with root-mean-square velocities of 4.97 and 4.82 × 10⁵ m/s. With one relaxation time, the current's spin polarisation is 22%, in favour of the minority spin.", "The remaining notes are on the crystal's structure and ground state.", "The magnetic order is undecided, since the lowest states are too close to rank with confidence."]}, "run_times": {"this_property": ["r²SCAN single point with band energies, 8 runs (8 atoms, 768 k-points, spin-polarised): from 15 s (bands at 84 k-points) to 28 s (bands at 544 k-points) on 16 vCPUs (AMD EPYC), summing to 2.9 min.", "BoltzTraP2, band interpolation and Boltzmann transport, 4 runs (8 atoms): from 10 s (12 bands, 84 irreducible k-points) to 23 s (14 bands, 1,088 irreducible k-points) on 4 vCPUs (AMD EPYC), summing to 57 s.", "Together these used 50 vCPU-minutes."]}}